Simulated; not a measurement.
{"formula": "BaMg2ZnSi", "space_group": "I4mm", "property": "relaxed structure and formation energy", "method": {"name": "r²SCAN", "program": "dft", "known_error": "On alloys and other crystals with few anions or none in our tests, it missed measured formation enthalpies by 0.05 eV per atom and volumes by 1.5% on average. Its competing phases and elements may have used any of our builds. Put on one zero, their energies agreed within 0.13 meV per atom in nine of ten, but about one magnetic run in fifty ended in another state."}, "notes": ["A learned potential took the relaxation's first steps, and DFT finished it. No distortion of lower symmetry was looked for, except any that an order of spins or orbitals brings, so the crystal may be unstable against one.", "The hull is built from a list of measured and predicted phases of these elements, in the same method. Most of those were relaxed by a learned potential and then loosely by DFT, which in a few left the potential's cell as it was.", "The states at the Fermi level are averaged over about 0.1 eV.", "Our list of phases has no other structure of this formula, so none was compared."], "structure": {"cell": {"a": 4.591, "c": 11.789}, "sites": [["Ba", "2a", 0, 0, 0], ["Mg", "4b", 0, 0.5, 0.2415], ["Zn", "2a", 0, 0, 0.3911], ["Si", "2a", 0, 0, 0.6061]], "relaxed_in": "r²SCAN", "before_relaxation": {"source": "a calculated one from the Open Quantum Materials Database", "space_group": "I4mm", "cell": {"a": 4.595, "c": 11.838}, "sites": [["Ba", "2a", 0, 0, 0], ["Mg", "4b", 0, 0.5, 0.2413], ["Zn", "2a", 0, 0, 0.3901], ["Si", "2a", 0, 0, 0.6062]]}}, "values": {"formation_energy_eV_per_atom": -0.305, "energy_above_hull_meV_per_atom": 32, "cohesive_energy_eV_per_atom": 2.62, "band_gap_eV": 0.0, "states_at_fermi_level_per_eV_per_atom": 0.37, "unenhanced_sommerfeld_coefficient_mJ_per_K2_per_mol_of_atoms": 0.87, "density_g_per_cm3": 3.73, "volume_Å3_per_atom": 24.85, "magnetic_order": "none", "dimensions_of_bonding": 3, "is_polar": true, "nearest_neighbours_Å": {"Zn–Si": 2.53, "Mg–Si": 2.8, "Ba–Si": 3.48}, "neighbours": {"Ba": "4 Si at 3.48 Å, 4 Zn at 3.49 Å and 8 Mg (4 at 3.66 and 4 at 3.82 Å)", "Mg": "2 Si at 2.80 Å, 2 Zn at 2.89 Å, 4 Mg at 3.25 Å and 4 Ba (2 at 3.66 and 2 at 3.82 Å)", "Zn": "1 Si at 2.53 Å, 4 Mg at 2.89 Å and 4 Ba at 3.49 Å", "Si": "1 Zn at 2.53 Å, 4 Mg at 2.80 Å and 4 Ba at 3.48 Å"}, "lowest_mixture_of_other_formulas": [{"formula": "BaMgSi", "space_group": "P4/nmm", "share_of_atoms": 0.543, "formation_energy_eV_per_atom": -0.477, "structure_is_from": "the Materials Project"}, {"formula": "MgZn2", "space_group": "P6_3/mmc", "share_of_atoms": 0.267, "formation_energy_eV_per_atom": -0.165, "structure_is_from": "the Materials Project"}, {"formula": "BaMg9Zn2", "space_group": "I4_1/amd", "share_of_atoms": 0.133, "formation_energy_eV_per_atom": -0.113, "structure_is_from": "Alexandria"}, {"formula": "Ba5Mg19Si12", "space_group": "P-62m", "share_of_atoms": 0.057, "formation_energy_eV_per_atom": -0.332, "structure_is_by_analogy": true}], "energy_above_that_mixture_meV_per_atom": 32}, "notes_on_the_results": {"notes": ["The formation energy is relative to bcc Ba, hcp Mg, hcp Zn and diamond Si.", "No moments survive from a start with parallel spins. The first, coarse run had moments, which died in the relaxation."]}, "run_times": {"relaxation_and_ground_state": ["The learned potential PET-MAD, first guess at the structure, which DFT may not use (5 atoms): 16 s on 4 vCPUs (AMD EPYC).", "r²SCAN single point, 4 runs (5 atoms): from 5 s (243 k-points, light settings) to 12 s (864 k-points) on 4 vCPUs (AMD EPYC), summing to 32 s.", "r²SCAN relaxation, 2 runs (5 atoms, 288 k-points, spin-polarised, 6 steps): 22 to 24 s each on 4 vCPUs (AMD EPYC).", "r²SCAN single point with band energies (5 atoms, 400 k-points, bands at 153 k-points): 20 s on 4 vCPUs (AMD EPYC).", "Together these used 7.6 vCPU-minutes."]}}